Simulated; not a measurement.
{"formula": "Y2MgPd9", "space_group": "P4/mmm", "property": "Bader charges", "method": {"name": "r²SCAN, with Bader's analysis of the density", "program": "our DFT code", "known_error": "In our tests on over 100 crystals, our DFT code's and VASP's mean charges of an element differed by 0.01 e in the median, and by about 0.3 e at most, in perchlorates, where our DFT code's match a calculation with all the electrons."}, "notes": ["Sites are numbered by element in the order of the structure's list, and are given only where an element's atoms differ by 0.05 e or more.", "A Bader charge is not an oxidation state: in a salt it's usually smaller, and in an alloy it also counts how the atoms share the space.", "Our own script averages the atoms' charges, and gives any maximum of the density on a bond between two like atoms of a non-metal or metalloid to those atoms.", "Electrons between the atoms, as in an electride, count as an atom's unless the density has a maximum there."], "structure": {"cell": {"a": 4.064, "c": 12.02}, "sites": [["Y", "2g", 0, 0, 0.3268], ["Mg", "1a", 0, 0, 0], ["Pd", "1c", 0.5, 0.5, 0], ["Pd", "2e", 0, 0.5, 0.5], ["Pd", "2h", 0.5, 0.5, 0.33], ["Pd", "4i", 0, 0.5, 0.1567]], "relaxed_in": "r²SCAN", "starting_structure": "a calculated one from the Alexandria database"}, "values": {"mean_charges_e": {"Y": 1.74, "Mg": 1.61, "Pd": -0.56}, "charges_of_unlike_sites_e": {"Pd1": -0.49, "Pd2": -0.56, "Pd3": -0.57, "Pd4": -0.58}, "mean_basin_volumes_Å3": {"Y": 13.1, "Mg": 5.5, "Pd": 18.5}}, "ground_state": {"method": "r²SCAN", "program": "our DFT code", "energy_above_hull_meV_per_atom": 13, "magnetic_order": "none"}, "run_times": {"this_property": ["Our DFT code, r²SCAN single point with Bader charges (12 atoms, 432 k-points): 34 s on 4 vCPUs (AMD EPYC)."]}}